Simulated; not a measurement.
{"formula": "Y6PtS5", "space_group": "C2/m", "property": "surface energy and work function", "of": {"face": "(1 0 -1)", "termination": "Y6PtS5, with Y6PtS5 at 2.80 Å beneath it as cut"}, "method": {"name": "r²SCAN on a slab", "program": "dft", "known_error": "In our r²SCAN tests, work functions were 0.2 eV too low on average and up to 0.7 (37 faces of 16 crystals), and five elements' mean surface energies within 21% of measurement; compounds' are untested."}, "notes": ["The surface stress is rough: in our test on one face of a metal, it went from 0.8 to 1.9 N/m with the mesh and the thickness.", "The cut breaks 10.7 Y–S (2.80 to 2.81 Å) and 2.1 Y–Pt (2.79 Å) bonds per nm², for the two new faces together.", "The slab is bare and stoichiometric. A learned potential (PET-OMat) chose its cut and starting positions, from which r²SCAN relaxed it. A reconstruction may have been missed, and no other thickness was tried.", "The values leave out spin–orbit coupling."], "values": {"surface_energy_J_per_m2": 0.81, "work_function_eV": 2.73, "tensile_surface_stress_averaged_over_directions_N_per_m": 1.7, "outer_atoms_move_out_from_slab_middle_A": {"Y": {"least": -0.23, "greatest": -0.1}, "S": 0.09, "Pt": 0.03}}, "structure": {"cell": {"a": 6.864, "b": 11.88, "c": 6.836, "beta": 109.67}, "sites": [["Y", "4i", 0.2482, 0, 0.7504], ["Y", "8j", 0.2469, 0.1659, 0.2463], ["Pt", "2a", 0, 0, 0], ["S", "2d", 0, 0.5, 0.5], ["S", "4g", 0, 0.3342, 0], ["S", "4h", 0, 0.1712, 0.5]], "relaxed_in": "r²SCAN", "starting_structure": "a calculated one from the Alexandria database", "slab": {"atoms": 48, "thickness_A": 11.2, "surface_cell": {"a": 7.89, "b": 11.88, "gamma": 90.0}}}, "ground_state": {"method": "r²SCAN", "program": "dft", "energy_above_hull_meV_per_atom": 0, "magnetic_order": "none"}, "run_times": {"this_property": ["The learned potential PET-OMat, first guess at the structure, which DFT may not use (12 atoms): 7 s on 4 vCPUs (AMD EPYC).", "The learned potential PET-OMat, screening and relaxations of candidate slabs, 3 runs (at most 112 atoms): from 24 s (1 face) to 5.3 min (17 faces) on 16 vCPUs (AMD EPYC), summing to 6.2 min.", "r²SCAN relaxation in a fixed cell, 3 runs (cell with vacuum, 5 steps): from 50 s (48 atoms, 20 k-points) to 75 s (24 atoms, 36 k-points) on 16 vCPUs, summing to 3.3 min.", "r²SCAN single point, 6 runs: from 27 s (24 atoms, 64 k-points, cell with vacuum) to 59 s (48 atoms, 35 k-points, cell with vacuum) on 16 vCPUs (AMD EPYC), summing to 3.9 min.", "Together these used 3.6 vCPU-hours.", "These runs were for 3 cuts of its faces together."]}}